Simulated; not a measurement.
{"formula": "CaAu4In5", "space_group": "C2/m", "property": "optical response and colour of a metal", "method": {"name": "r²SCAN", "program": "dft", "known_error": "In our tests on 21 metals, its reflectance near 633 nm missed the measured one by 4 percentage points in the median, but by 19 to 28 in copper, TiN and AuAl₂, and in an earlier test by 38 in VN."}, "notes": ["The spectrum is that of independent particles, without local fields or spin–orbit coupling. The free electrons' damping isn't calculated, but taken as 0.1 eV. The transitions between bands are smeared by 0.1 eV, and their lifetimes, which would smooth peaks and dips, are left out.", "A reflectance is a flat surface's at normal incidence, and the colour is that of its mirror reflection in daylight. They and ε are means over polarisations. The film is free-standing and has that mean ε, and the sunlight is AM1.5G. The sphere is far smaller than the wavelength, and a value for a range is a mean over photon energy.", "r²SCAN puts the filled d bands of Au too high, so any transitions from them begin too low, in a true metal by some tenths of an eV.", "The lowest plasmon is taken as the first energy at which ε₁ rises through zero with an ε₂ under 2, or under 5 if that zero is sharp. The strongest peak of energy loss can lie far higher. Over 8 eV ε₁ often grazes zero, so the plasmon can be many eV wide, and another zero could have counted. Its energy hasn't been tested against measurement."], "values": {"unscreened_plasma_energy_of_free_electrons_eV": 5.36, "least_unscreened_plasma_energy_over_polarisations_eV": 4.88, "polarisation_of_plasmon_and_onset": "in the direction in which the crystal conducts best", "lowest_plasmon_eV": 10.75, "interband_onset_eV": null, "reflectance_percent": {"450 nm": 74, "550 nm": 76, "633 nm": 75, "650 nm": 75}, "permittivity_at_633_nm": {"ε1": -20, "ε2": 23}, "interband_ε2": {"0.5 eV": 79, "0.75 eV": 75, "1 eV": 64, "1.25 eV": 44, "1.5 eV": 36, "2 eV": 22, "3 eV": 8.0, "5 eV": 3.6}, "plasmonic_quality_−ε1/ε2_at_633_nm": 0.85, "colour_CIELAB": {"L*": 90, "a*": -1, "b*": 1, "C*": 2}, "sunlight_absorbed_by_an_opaque_piece_percent": 24, "daylight_through_a_10_nm_film_percent": 19, "width_of_hyperbolic_range_eV": 0.0, "absorption_of_a_small_sphere_in_water_um2_per_um3": {"400 to 700 nm": 12, "700 to 1350 nm": 2.8}, "mean_interband_ε2_from_800_to_2500_nm": 59}, "structure": {"cell": {"a": 14.064, "b": 4.731, "c": 7.041, "beta": 94.5}, "sites": [["Ca", "2a", 0, 0, 0], ["Au", "4i", 0.1715, 0, 0.7525], ["Au", "4i", 0.4776, 0, 0.738], ["In", "2c", 0, 0, 0.5], ["In", "4i", 0.3205, 0, 0.4823], ["In", "4i", 0.3328, 0, 0.0121]], "relaxed_in": "r²SCAN", "starting_structure": "a calculated one from the Alexandria database"}, "ground_state": {"method": "r²SCAN", "program": "dft", "energy_above_hull_meV_per_atom": 80, "magnetic_order": "none"}, "notes_on_the_results": {"notes": ["The free electrons' plasma energy is 5.36 eV (5.7 at 27° from c, 5.4 along b and 4.9 at 23° from a). The plasmon is given for light polarised in the direction in which the crystal conducts best. With the transitions between bands, the lowest plasmon lies at 10.75 eV, where that polarisation's ε₁ rises through zero and ε₂, with the free electrons' part, is 1.0.", "For light polarised in the direction in which the crystal conducts best, the ε₂ of the transitions between bands is already over 1 at 0.3 eV, the lowest energy that is looked at, so no onset is given. A clear window, in which it stays under 1 just above the plasmon, is looked for only where the plasmon lies under 5 eV.", "At 633 nm, depending on the polarisation, the reflectance runs from 72 to 81%, a contrast of 9 points.", "The absorption of a small sphere of it in water has no strong, clear peak between 0.5 and 5 eV, but rises to 136 μm² per μm³ by 5 eV. The sphere's plasmon needs ε₁ near −3.5 and a small ε₂."]}, "run_times": {"this_property": ["r²SCAN single point with independent-particle optics (10 atoms, 270 k-points, 135-point k-mesh for the optics, 148 bands, k·p interpolation between the k-points): 29 s on 16 vCPUs (AMD EPYC)."]}}